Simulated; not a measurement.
{"formula": "Y2Ni2Pt5Al", "space_group": "P4/mbm", "property": "relaxed structure and formation energy", "method": {"name": "r²SCAN", "program": "our DFT code", "known_error": "On magnetic metals in our tests, it missed measured formation enthalpies by 0.08 eV per atom and volumes by 2% on average. Its competing phases and elements may have used any of our builds. Put on one zero, their energies agreed within 0.13 meV per atom in nine of ten, but about one magnetic run in fifty ended in another state."}, "notes": ["A learned potential took the relaxation's first steps, and DFT finished it. No distortion of lower symmetry was looked for, except any that an order of spins or orbitals brings, so the crystal may be unstable against one.", "The values with spin–orbit coupling rest on a further run, with no atom moved and the spins started along c. All the others leave it out. In our tests on six compounds, our DFT code and VASP differed by 0.01 eV per atom on average in the coupling's effect on the formation energy.", "The hull is built from a list of measured and predicted phases of these elements, in the same method. Most of those were relaxed by a learned potential and then loosely by DFT, which in a few left the potential's cell as it was.", "In our tests the cohesive energies of 22 transition metals missed by 0.4 eV per atom on average, and a compound carries its elements' errors in proportion.", "The states at the Fermi level are averaged over about 0.1 eV.", "A label such as Pt1 counts that element's sites, in the structure's order.", "The formation energy is relative to hcp Y (ferromagnetic in r²SCAN, unlike the real metal; the moments lower that metal by about 40 meV per Y atom), ferromagnetic fcc Ni, fcc Pt and fcc Al.", "Our list of phases has no other structure of this formula, so none was compared."], "caution": "Some of these results are doubtful; see the notes after them.", "structure": {"cell": {"a": 9.189, "c": 3.857}, "sites": [["Y", "4g", 0.174, 0.674, 0], ["Ni", "4g", 0.3758, 0.8758, 0], ["Pt", "2c", 0, 0.5, 0.5], ["Pt", "8j", 0.0683, 0.2044, 0.5], ["Al", "2a", 0, 0, 0]], "relaxed_in": "r²SCAN", "before_relaxation": {"source": "a calculated one from the Alexandria database", "space_group": "P4/mbm", "cell": {"a": 9.252, "c": 3.906}, "sites": [["Y", "4g", 0.1735, 0.6735, 0], ["Ni", "4g", 0.3758, 0.8758, 0], ["Pt", "2c", 0, 0.5, 0.5], ["Pt", "8j", 0.0688, 0.2039, 0.5], ["Al", "2a", 0, 0, 0]]}}, "values": {"formation_energy_eV_per_atom": -0.924, "energy_above_hull_meV_per_atom": 47, "cohesive_energy_eV_per_atom": 5.88, "band_gap_eV": 0.0, "states_at_fermi_level_per_eV_per_atom": 0.58, "unenhanced_sommerfeld_coefficient_mJ_per_K2_per_mol_of_atoms": 1.37, "density_g_per_cm3": 13.23, "volume_Å3_per_atom": 16.28, "magnetic_order": "ferromagnetic", "kind_of_order_is_decided_in_this_method": true, "net_moment_μB_per_formula_unit": 0.56, "formation_energy_with_spin_orbit_eV_per_atom": -0.903, "band_gap_with_spin_orbit_eV": 0.0, "states_at_fermi_level_with_spin_orbit_per_eV_per_atom": 0.62, "dimensions_of_bonding": 3, "is_polar": false, "nearest_neighbours_Å": {"Ni–Pt": 2.51, "Y–Ni": 2.62, "Pt–Al": 2.76}, "neighbours": {"Y": "3 Ni (1 at 2.62 and 2 at 2.78 Å), 10 Pt (2 at 2.97, 4 at 3.07 and 4 at 3.15 Å) and 2 Al at 3.40 Å", "Ni": "6 Pt (2 at 2.51 and 4 at 2.54 Å) and 3 Y (1 at 2.62 and 2 at 2.78 Å)", "Pt1": "4 Ni at 2.51 Å, 4 Pt at 2.79 Å and 4 Y at 2.97 Å", "Pt2": "2 Ni at 2.54 Å, 2 Al at 2.76 Å, 4 Pt (1 at 2.79, 2 at 2.80 and 1 at 2.95 Å) and 4 Y (2 at 3.07 and 2 at 3.15 Å)", "Al": "8 Pt at 2.76 Å and 4 Y at 3.40 Å"}, "shortest_distances_of_other_pairs_Å": {"Ni–Ni": 3.23, "Ni–Al": 3.64, "Y–Y": 3.86, "Al–Al": 3.86}, "lowest_mixture_of_other_formulas": [{"formula": "Y2Pt6Al", "space_group": "C2/m", "share_of_atoms": 0.386, "formation_energy_eV_per_atom": -1.156, "structure_is_from": "Alexandria"}, {"formula": "Y6Pt13Al4", "space_group": "Im-3m", "share_of_atoms": 0.329, "formation_energy_eV_per_atom": -1.282}, {"formula": "Ni", "share_of_atoms": 0.2}, {"formula": "YPt2", "space_group": "Cmcm", "share_of_atoms": 0.086, "formation_energy_eV_per_atom": -1.216, "structure_is_from": "our own calculations"}], "energy_above_that_mixture_meV_per_atom": 47}, "notes_on_the_results": {"notes": ["The YPt₂ in the mixture lies 45 meV per atom below a measured form, which is in space group Fd-3m (COD 2310882).", "DFT often gives a metal weak moments that the real one lacks, so this one's may not be real."]}, "run_times": {"relaxation_and_ground_state": ["The learned potential PET-OMat, first guess at the structure, which DFT may not use (20 atoms): 13 s on 4 vCPUs (AMD EPYC).", "Our DFT code, r²SCAN single point, 2 runs (20 atoms): 32 s (108 k-points, light settings) and 40 s (32 k-points, spin-polarised) on 4 vCPUs (Intel Xeon).", "Our DFT code, r²SCAN single point, 8 runs: from 16 s (20 atoms, 108 k-points, spin-polarised, light settings) to 1.7 min (40 atoms, 54 k-points, spin-polarised, light settings) on 16 vCPUs (Intel Xeon), summing to 6.5 min.", "Our DFT code, r²SCAN relaxation (20 atoms, 108 k-points, spin-polarised, 4 steps): 25 s on 16 vCPUs (Intel Xeon).", "Our DFT code, r²SCAN single point with band energies (20 atoms, 288 k-points, bands at 96 k-points, spin-polarised): 83 s on 16 vCPUs (Intel Xeon).", "Our DFT code, r²SCAN single point with density of states (20 atoms, 64 k-points, 512-point k-mesh for the density of states, spin-polarised): 27 s on 16 vCPUs (Intel Xeon).", "Our DFT code, r²SCAN+SOC single point with density of states (20 atoms, 64 k-points, 512-point k-mesh for the density of states): 2.6 min on 16 vCPUs (Intel Xeon).", "Together these used 3.1 vCPU-hours."]}}